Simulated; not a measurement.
{"formula": "SrPd3Al2", "space_group": "P6/mmm", "property": "surface energy and work function", "of": {"face": "(1 0 -1 0)", "terminations": ["Al, with 2 Pd at 0.82 Å beneath it as cut", "SrPd, with Al at 1.65 Å beneath it as cut"]}, "method": {"name": "r²SCAN on a slab", "program": "dft", "known_error": "In our r²SCAN tests, work functions were 0.2 eV too low on average and up to 0.7 (37 faces of 16 crystals), and five elements' mean surface energies within 21% of measurement; compounds' are untested."}, "notes": ["The surface stress is rough: in our test on one face of a metal, it went from 0.8 to 1.9 N/m with the mesh and the thickness.", "The cut breaks 17.9 Sr–Pd (3.46 Å), 13.4 Sr–Al (3.30 Å), 8.9 Pd–Al (2.56 Å) and 8.9 Pd–Pd (2.86 Å) bonds per nm², for the two new faces together.", "The slab's two sides differ, so its energy and stress are their means, and any pair of numbers is in the order of the terminations.", "The slab is bare and stoichiometric. A learned potential (PET-OMat) chose its cut and starting positions, from which r²SCAN relaxed it, with its middle held. A reconstruction may have been missed, and no other thickness was tried."], "values": {"mean_surface_energy_J_per_m2": 1.28, "work_function_eV": [4.25, 3.25], "mean_tensile_surface_stress_averaged_over_directions_N_per_m": 1.6, "outer_atoms_move_out_from_slab_middle_A": [{"Al": -0.16}, {"Pd": -0.04, "Sr": 0.09}]}, "structure": {"cell": {"a": 5.712, "c": 3.919}, "sites": [["Sr", "1a", 0, 0, 0], ["Pd", "3g", 0.5, 0, 0.5], ["Al", "2c", "1/3", "2/3", 0]], "relaxed_in": "r²SCAN", "starting_structure": "a calculated one from the Open Quantum Materials Database", "slab": {"atoms": 18, "thickness_A": 14.8, "surface_cell": {"a": 3.92, "b": 5.71, "gamma": 90.0}}}, "ground_state": {"method": "r²SCAN", "program": "dft", "energy_above_hull_meV_per_atom": 0, "magnetic_order": "none"}, "notes_on_the_results": {"notes": ["Another cut of this face gives 1.36 J/m²."]}, "run_times": {"this_property": ["The learned potential PET-OMat, first guess at the structure, which DFT may not use (6 atoms): 8 s on 4 vCPUs (Intel Xeon).", "The learned potential PET-OMat, screening and relaxations of candidate slabs, 4 runs (at most 112 atoms): from 32 s (1 face) to 3.2 min (11 faces) on 16 vCPUs, summing to 5.1 min.", "r²SCAN relaxation in a fixed cell, 7 runs (cell with vacuum): from 38 s (24 atoms, 49 k-points, 4 steps) to 3.2 min (60 atoms, 21 k-points, 4 steps) on 16 vCPUs (Intel Xeon), summing to 11 min.", "r²SCAN single point, 11 runs: from 18 s (24 atoms, 100 k-points, cell with vacuum) to 3.7 min (60 atoms, 48 k-points, cell with vacuum) on 16 vCPUs (Intel Xeon), summing to 15 min.", "r²SCAN single point, 3 runs (6 atoms): from 14 s (1,700 k-points) to 61 s (2,200 k-points) on 4 vCPUs (Intel Xeon), summing to 2.2 min.", "Together these used 8.4 vCPU-hours.", "These runs were for 7 cuts of its faces together."]}}